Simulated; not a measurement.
{"formula": "RbNpS2", "space_group": "R-3m", "property": "effective masses", "method": {"name": "r²SCAN+rVV10 without spin–orbit coupling or phonons, as the bare bands' conductivity masses, averaged over each edge's carriers at 300 K", "program": "The DFT code and BoltzTraP2 26.3.1", "known_error": "We have no test on magnets or on f bands, whose masses depend strongly on the functional."}, "notes": ["A carrier's mass is the harmonic mean over directions.", "The distance to the next band is the least at one k-point, among the states within 0.1 eV of the edge.", "The masses are averaged over magnetic domains.", "A density-of-states mass is that of one band with both spins which would hold as many carriers.", "The moments are held in their order, which a real crystal may have lost at 300 K. Another order, even of nearly the same energy, can halve or double a heavy mass.", "In reality an actinide's 5f bands are much changed by spin–orbit coupling and by correlation, which are left out, so the figures for any edge that is made of them are only a rough guide.", "Coordinates of k are in the reciprocal axes of the conventional cell.", "The remaining notes are on the crystal's structure and ground state.", "A partly filled 5f shell has several states in r²SCAN, and a calculation can end in one that is up to 0.1 eV per atom above the lowest, with another gap and another ranking of the magnetic orders.", "The ground state's moments on neptunium are the spins alone, without the orbital moments that spin–orbit coupling brings. The real moments on neptunium, and their order, may be quite different, or they may vanish.", "r²SCAN puts the filled 5f levels of neptunium too high and the empty ones too low, so the real gap may be much wider than r²SCAN's.", "The ground state's two gaps alone don't show whether spin–orbit coupling has inverted the bands.", "With spin–orbit coupling a gap in r²SCAN+rVV10 is usually too narrow, unless the bands are inverted, so it needn't be nearer the real one than the gap without.", "r²SCAN+rVV10 can choose the wrong magnetic order, or give one to a crystal that really has none."], "caution": "Some of these results are doubtful; see the notes after them.", "values": {"electron_mass_mₑ": 0.45, "electron_masses_by_direction_mₑ": {"in the ab plane": 0.38, "along c": 0.7}, "electron_density_of_states_mass_mₑ": 0.77, "effective_density_of_conduction_states_at_300_K_per_cm3": 1.7e+19, "conduction_bottom_at": "zone-boundary point k = (0, 0.5, 1)", "distance_to_the_next_conduction_band_of_its_spin_eV": 0.64, "distance_to_the_conduction_bottom_of_the_other_spin_eV": 0.47, "hole_mass_mₑ": 1.1, "hole_masses_by_direction_mₑ": {"in the ab plane": 0.77, "along c": 6.0}, "hole_density_of_states_mass_mₑ": 1.5, "effective_density_of_valence_states_at_300_K_per_cm3": 4.8e+19, "valence_top_at": "Γ", "distance_to_the_next_valence_band_of_its_spin_eV": 0.17, "distance_to_the_valence_top_of_the_other_spin_eV": 2.32}, "structure": {"cell": {"a": 4.167, "c": 22.872}, "sites": [["Rb", "3a", 0, 0, 0], ["Np", "3b", 0, 0, 0.5], ["S", "6c", 0, 0, 0.2327]], "relaxed_in": "r²SCAN+rVV10", "starting_structure": "a calculated one from the Alexandria database"}, "ground_state": {"method": "r²SCAN+rVV10", "program": "dft", "energy_above_hull_meV_per_atom": 0, "magnetic_order": "ferromagnetic", "kind_of_order_is_decided_in_this_method": false}, "notes_on_the_results": {"notes": ["Spin–orbit coupling, which is left out, takes much of r²SCAN+rVV10's gap, so the real masses may be far from these, and even several times lighter.", "The gap of these bands, 0.51 eV, is well under HSE06's, 1.10, so their edges may be other states than the real ones, or have other shapes.", "The remaining notes are on the crystal's structure and ground state.", "The magnetic order is undecided, since the lowest states are too close to rank with confidence.", "The gap depends on the order: in r²SCAN+rVV10 and on the same k-points, another state, with opposed spins and no net moment, has a gap that is 0.19 eV wider."]}, "run_times": {"this_property": ["r²SCAN+rVV10 single point with band energies, 5 runs (4 atoms, 324 k-points, spin-polarised): from 28 s (bands at 289 k-points) to 48 s (bands at 320 k-points) on 16 vCPUs (Intel Xeon), summing to 3.4 min.", "BoltzTraP2, band interpolation and Boltzmann transport (4 atoms, 4 bands, 668 irreducible k-points): 11 s on 4 vCPUs (AMD EPYC).", "Together these used 56 vCPU-minutes."]}}